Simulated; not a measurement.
{"title": "Diffusion of Pt through HfN, by Hf vacancies", "series": ["Guests in HfN, on the Hf site", "Pt in conducting nitrides, on a metal's site"], "method": "Plane-wave PAW DFT in our DFT code, in a neutral periodic cell of the ideal crystal, of fixed size, at 0 K, with no zero-point energy or spin–orbit coupling. The learned potential PET-OMat-S 1.0 proposed starting structures, and gives none of the values. r²SCAN relaxed them with quicker settings: a 2×2×2 k-mesh, a smearing of 0.2 eV, coarser grids, larger cores for a host's late metals, and plane waves that fade out around 390 eV. r²SCAN's energies are single points at those structures, on a 6×6×6 mesh (interpolated from a coarser one) with that cutoff at 570 eV and a search for lower electronic and magnetic states, and are extrapolated from a smearing of 0.1 eV to none. PBEsol, RPBE and optB86b-vdW gave single points on the coarse mesh, with spin only where r²SCAN has moments and with those structures stretched to each one's own lattice, and take r²SCAN's correction for the mesh.", "search": "The potential found 10 forms and tried 65 paths between them. r²SCAN then made 12 relaxations, screened the saddles that could matter by single points, and made 6 climbing-image elastic bands, from bent starts. No saddle's vibrations were calculated. The search allows one vacancy, within 5.8 Å of the guest, and at most one host atom on a wrong site, so it leaves out clusters of vacancies. This is diffusion through the perfect lattice, while in a real film grain boundaries are often much faster.", "definitions": "The migration barrier is the highest saddle of the lowest path found on which the guest can travel without end, over the defect's lowest form. The pair has to travel as a whole, so the vacancy must also get round the guest, or leave it and come back. A binding energy is positive where the two attract. The activation energies are the highest saddle over the lone guest on its site, with and without the cost of making the vacancy, and hold at low temperature while few guests are paired. But where a vacancy costs less than the binding energy, most guests on these sites are paired in equilibrium, so the one with equilibrium vacancies counts from the pair, and equals the migration barrier. Clusters aren't allowed for. A guest that prefers another sort of site has to pay that difference too. A removed host atom goes to a reservoir at either of two limits. Each is where the host meets that pure element (hexagonal close-packed Hf; N₂ gas) or, if that comes first, where the other element's vacancies cost nothing. Each method has its own limits, which are named as in r²SCAN. These are outer bounds, which ignore antisites, the host's other compounds and any that the guest would form. A relaxation volume is by how much the defect would swell a free crystal, and directions are on the conventional cell's three axes.", "known_errors": "Against measurements, the main method's activation energies with equilibrium vacancies, taken at a pure element's chemical potential or midway between the two and not at these records' narrower limits, were 51% off on average (2.25 eV, and at worst 101% too high, for Mo in MoSi₂) for 10 cases in TiC, ZrC, NbC, NiAl, MoSi₂, TiSi₂, CoSi₂ and TiN, and 9 were too high. That misses our mark for the values. The other functionals erred alike. The cell's size and the search's limits explain a part. The rest, which wasn't tested, is probably that real samples are off stoichiometry, and diffuse by clusters of defects or along boundaries. So diffusion in a real film may be many decades faster. The barrier wasn't checked apart from the other terms. In tests, a final mesh 1.6 times as dense moved 9 barriers by 0.01 eV on average (0.4% of their size, and 0.03 eV at most), and 21 vacancies' formation energies by 0.03 eV on average (1.4% of their size, and 0.13 eV at most). Cells of twice the size moved 14 barriers by 0.09 eV on average (3.0% of their size, and 0.39 eV at most), and 12 vacancies' formation energies by 0.07 eV on average (2.3% of their size, and 0.29 eV at most). VASP in our DFT code's place moved 7 barriers by 0.01 eV on average (0.3% of their size, and 0.02 eV at most), and 4 vacancies' formation energies by 0.01 eV on average (0.3% of their size, and 0.02 eV at most). The search can miss a lower path or form. Of 53 routes that a test searched again, twice as hard and with other potentials, 4 ended with a saddle or a resting form over 0.1 eV lower, and 2 with one that much higher, by up to 23% of the barrier. Binding energies are less sure in proportion. The denser mesh moved 7 of them by 0.03 eV on average (9% of their size, and 0.06 eV at most), and the larger cells moved 10 by 0.04 eV (10%, and 0.14 eV at most).", "host": {"name": "HfN", "structure": "rock salt", "space_group": "Fm-3m (225)", "r²SCAN lattice constants, Å": [4.526, 4.526, 4.526], "r²SCAN bulk modulus, GPa": 282, "supercell": "128 sites, at least 12.8 Å from their images", "formation energy, eV per atom": {"r²SCAN": -1.88, "PBEsol": -1.88, "RPBE": -1.46, "optB86b-vdW": -1.88}, "r²SCAN mean Bader charges, e": {"Hf": 2.02, "N": -2.02}, "r²SCAN chemical potentials, in eV from the pure elements'": {"Hf-rich (where N vacancies cost nothing)": {"Hf": -0.43, "N": -3.33}, "N-rich (where Hf vacancies cost nothing)": {"Hf": -1.31, "N": -2.44}}}, "values": {"migration barrier, eV": {"r²SCAN": 3.64, "PBEsol": 3.56, "RPBE": 3.32, "optB86b-vdW": 3.53}, "vacancy's formation energy, eV": {"against pure Hf": {"r²SCAN": 1.31, "PBEsol": 2.24, "RPBE": 1.14, "optB86b-vdW": 1.98}, "Hf-rich (where N vacancies cost nothing)": {"r²SCAN": 0.88, "PBEsol": 1.9, "RPBE": 0.77, "optB86b-vdW": 1.66}, "N-rich (where Hf vacancies cost nothing)": {"r²SCAN": 0.0, "PBEsol": 0.0, "RPBE": 0.0, "optB86b-vdW": 0.0}}, "activation energy with equilibrium vacancies, eV": {"Hf-rich (where N vacancies cost nothing)": {"r²SCAN": 3.83, "PBEsol": 4.86, "RPBE": 3.44, "optB86b-vdW": 4.56}, "N-rich (where Hf vacancies cost nothing)": {"r²SCAN": 3.64, "PBEsol": 3.56, "RPBE": 3.32, "optB86b-vdW": 3.53}}, "binding energy of the lowest pair, eV": {"r²SCAN": 0.69, "PBEsol": 0.6, "RPBE": 0.65, "optB86b-vdW": 0.63}, "activation energy at a fixed concentration of vacancies, eV": {"r²SCAN": 2.95, "PBEsol": 2.96, "RPBE": 2.67, "optB86b-vdW": 2.9}, "the path's highest hop that moves the guest": {"in which": "an atom of Hf moves 3.05 Å and the guest moves 1.19 Å", "its top over the lowest pair, eV": {"r²SCAN": 3.64, "PBEsol": 3.56, "RPBE": 3.32, "optB86b-vdW": 3.53}}, "directions": "That barrier is for travel in all three dimensions.", "agreement": "r²SCAN, PBEsol, RPBE and optB86b-vdW put the migration barrier from 3.32 to 3.64 eV, a spread of 9% of r²SCAN's value."}, "rates": {"about": "Each is log₁₀ of a rate in s⁻¹, as ν exp(−E/kT) with that functional's energy. ν is 3 THz, the frequency in a sine-shaped well of the limiting hop's r²SCAN height, length and mass. That leaves out the entropy and the number of equivalent hops, which can add two or more decades, and an error of 0.1 eV is 0.75 decades at 400 °C.", "one pair's passages over the highest saddle": {"100 °C": {"r²SCAN": -36.6, "PBEsol": -35.7, "RPBE": -32.4, "optB86b-vdW": -35.2}, "400 °C": {"r²SCAN": -14.7, "PBEsol": -14.2, "RPBE": -12.4, "optB86b-vdW": -14.0}, "800 °C": {"r²SCAN": -4.6, "PBEsol": -4.3, "RPBE": -3.1, "optB86b-vdW": -4.1}}}, "the lowest form, in r²SCAN": {"form": "The guest lies off the sites, 1.19 Å from the nearest. Empty sites: Hf (1.2 Å from the guest), Hf (2.0 Å from the guest).", "guest's nearest atoms' distances, Å": {"N": [1.99, 1.99]}, "guest's Bader charge, e": -0.13, "guest's Bader volume, Å³": 19.4, "guest's moment, μB": 0.0, "relaxation volume, Å³": 4.4, "atoms around the guest (x y z from it, Å)": "N 0.00 -1.08 1.67; N 0.00 1.67 -1.08; N 2.41 -0.88 -0.88; N -2.41 -0.88 -0.88; Hf 2.21 1.40 -0.79; Hf 2.21 -0.79 1.40; Hf -2.21 1.40 -0.79; Hf -2.21 -0.79 1.40; N 2.40 1.45 1.45; N -2.40 1.45 1.45; N 0.00 -0.86 -3.21; N 0.00 -3.21 -0.86; Hf 0.00 1.35 -3.16; Hf 0.00 -3.16 1.35"}, "the highest saddle, in r²SCAN": {"on a hop in which": "an atom of Hf moves 3.05 Å and the guest moves 1.19 Å", "guest's nearest atoms' distances, Å": {"N": [2.05, 2.09, 2.48], "Hf": [2.6]}, "guest's Bader charge, e": -0.29, "guest's Bader volume, Å³": 17.1, "guest's moment, μB": 0.0, "relaxation volume, Å³": 8.0, "atoms around the guest (x y z from it, Å)": "N 0.61 0.07 1.95; N -1.97 0.09 -0.67; N 0.56 -2.34 -0.60; Hf -1.86 0.10 1.81; N 0.48 2.53 -0.67; Hf 0.50 -2.19 1.69; Hf 2.16 1.40 -1.20; Hf -1.74 -2.18 -0.55; N 0.55 0.23 -2.81; Hf 0.54 2.31 1.64; Hf -1.76 2.34 -0.55; N 3.05 -0.15 -0.36; Hf 2.79 0.07 1.74; N -1.78 -2.18 1.73; Hf -1.75 0.11 -2.84; N -1.75 2.35 1.71; Hf 0.58 -2.01 -2.77"}, "path": {"about": "Energies here are r²SCAN's with the quicker settings, over form A, which is the lowest with the final ones. These hops can be repeated without end, and each round advances the guest by 1.6 Å along [1 0 -1] on average.", "forms": {"A": {"energy, eV": 0.0, "form": "The guest lies off the sites, 1.19 Å from the nearest. Empty sites: Hf (1.2 Å from the guest), Hf (2.0 Å from the guest)."}}, "hops": [{"from": "A", "to": "A", "in which": "an atom of Hf moves 3.05 Å and the guest moves 1.19 Å", "top, eV": 3.64}, {"from": "A", "to": "A", "in which": "the guest moves 0.81 Å", "top, eV": 0.07}]}, "run_times": ["r²SCAN relaxation of the perfect supercell, in our DFT code (128 atoms): 129 s on 16 vCPUs (AMD EPYC).", "r²SCAN single points at the full cutoff, on the fine mesh with a search for lower electronic states, and on the coarse mesh, in our DFT code (128 atoms): 59 s on one H100.", "single points in PBEsol, RPBE, optB86b-vdW, in our DFT code, 4 runs (127 to 128 atoms): 234 to 1,701 s each on 8 vCPUs (AMD EPYC, Intel Xeon).", "relaxations of a reference crystal or molecule in each functional, in our DFT code, 8 runs (1 to 2 atoms): 7 to 40 s each on 8 vCPUs (AMD EPYC, Intel Xeon).", "a search for forms and paths with the learned potential PET-OMat-S 1.0, which only proposes structures (127 atoms): 535 s on 8 vCPUs (Intel Xeon).", "a stretch of the search for the lowest path, which is many r²SCAN relaxations and elastic bands, in our DFT code, 3 runs (127 atoms): 2,505 to 3,110 s each on 16 vCPUs (AMD EPYC, Intel Xeon).", "r²SCAN single points at the full cutoff, on the fine mesh with a search for lower electronic states, and on the coarse mesh, in our DFT code, 4 runs (127 to 128 atoms): 729 to 3,504 s each on 32 vCPUs (AMD EPYC, AMD EPYC 9755, Intel Xeon).", "a search for single sites' forms with the learned potential PET-OMat-S 1.0, which only proposes structures, 2 runs (127 to 128 atoms): 161 to 274 s each on 4 vCPUs (AMD EPYC, Intel Xeon).", "r²SCAN relaxations of one site, in our DFT code, 2 runs (127 to 128 atoms): 121 to 588 s each on 8 vCPUs (AMD EPYC)."]}